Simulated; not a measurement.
{"title": "The residual resistivity of TiSi2 (C54) with Ar on sites of Si, 6.2 for each 100 of all its sites, which is 9% of its Si sites", "composition, at.%": {"Ti": 33.3, "Si": 60.5, "Ar": 6.2}, "the perfect crystal": "TiSi2 (C54), Fddd (70)", "series": ["The residual resistivity of TiSi2 (C54) with Ar on sites of Si", "The residual resistivity of TiSi2 (C54) with defects, about 6 for each 100 of all the crystal's sites", "The residual resistivity of silicides with Ar on sites of Si, about 6 for each 100 of all the crystal's sites"], "method": "The Kubo–Greenwood formula, summed by our own script on the levels and velocities of plane-wave PAW DFT in VASP 6.6.1, in r²SCAN, PBEsol and LDA, all on structures that PBEsol relaxed at 400 eV on 2×2×2 k-points. Each method has one self-consistent run on each cell, on 8 other inequivalent k-points, at 400 eV, with a Gaussian smearing of 0.1 eV and the PBE PAW datasets Si, Ar and Ti_pv. The runs have no spin, and no moments were tried. A periodic cell conducts perfectly by itself, so each one's conductivity, as a mean over directions, was summed with an added scattering rate η of 0.1 to 0.5 eV (a Lorentzian's half width), and fitted to 1/(ρ + aη) + cη. The result is the cells' mean ρ, and the extrapolation is our own. The atoms are at rest, so it leaves out phonons, as well as grain boundaries, surfaces, spin–orbit coupling and localisation beyond the cell.", "structures found by": "Three supercells of different shapes each had 70 Ti and 140 Si sites. In each, 13 random Si atoms were replaced by Ar. Each cell was shaken and relaxed on the learned potential PET-MAD, and PBEsol then relaxed its atoms and its cell. The disorder is frozen in, and wasn't annealed. We didn't calculate whether the crystal would hold so much, or would hold it in this form, so a real film may instead have other defects, clusters or a second phase.", "our tests": "We compared about 680 of our results with about 3 defects for each 100 sites, in PBEsol, with the dilute limit by another method and program, which they needn't match exactly. In hosts with ample carriers, about 530 defects with no spin gave a median of 0.99 times that limit, with four fifths between 0.78 and 1.22 times, and all between 0.3 and 2.5. Another 70 weak scatterers, whose limit is under 5 µΩ·cm, gave 0.8 to 2.3 times, and 34 that were run with spin 0.2 to 1.9. In semimetals and other hosts with few carriers, 46 gave 0.1 to 3.3 times. That leaves out the cases that we call unresolved and ten whose guests lay in another place, and no larger amount was compared. The functionals share these errors, so their spread is no bound on them.", "lab check": "This method narrowly passed its lab check on crystals. r²SCAN (or PBEsol, for three with moments) was off by a factor of 1.32 on average, where our limit for passing is 1.35, against the measured residual resistivities of 21 crystals with 2 to 26% of vacancies or solutes. It gave 0.6 to 1.3 times the measured value, but 3.5 times for one nitride whose perfect crystal is unstable. It put in the right order all ten pairs that differ only in amount, and whose measured values differ by over 20%. None had interstitials or exchanged atoms, and none was of NiAl, TiN, Ru, Mo, Rh or Ir.", "doubts": ["Some of these results are doubtful; see the notes after them."], "results": {"r²SCAN": {"the residual resistivity, in µΩ·cm": 145, "the same from each cell alone, µΩ·cm": [154, 134, 148], "the same from η of 0.2 to 0.6 eV, µΩ·cm": 148, "the same for the perfect crystal, which should give zero, µΩ·cm": 1.1, "states at the Fermi level, per eV and atom": 0.4, "the perfect crystal's states there": 0.36}, "PBEsol": {"the residual resistivity, in µΩ·cm": 141, "the same from each cell alone, µΩ·cm": [149, 132, 143], "the same from η of 0.2 to 0.6 eV, µΩ·cm": 144, "the same for the perfect crystal, which should give zero, µΩ·cm": 1.4, "states at the Fermi level, per eV and atom": 0.44, "the perfect crystal's states there": 0.39}, "LDA": {"the residual resistivity, in µΩ·cm": 142, "the same from each cell alone, µΩ·cm": [150, 132, 144], "the same from η of 0.2 to 0.6 eV, µΩ·cm": 145, "the same for the perfect crystal, which should give zero, µΩ·cm": 1.4, "states at the Fermi level, per eV and atom": 0.45, "the perfect crystal's states there": 0.4}}, "the methods' range, as % of their mean": 3, "the resistivity over the number of defects for each 100 of all the sites, µΩ·cm": {"r²SCAN": 23, "PBEsol": 23, "LDA": 23}, "each element's rough share of the states at the Fermi level within the atoms' spheres, in r²SCAN, %": {"Ti": 81, "Si": 17, "Ar": 2}, "the relaxed cells, in PBEsol": {"density, g/cm³": 4.04, "the perfect crystal's density, g/cm³": 4.18, "swelling over the perfect crystal with as many sites, % by volume (unsure by 0.5 points or more)": 5.5, "the largest principal strain of any cell against the perfect crystal, at equal volumes, % (unsure by up to 2 points)": 0.5, "rms move of the atoms from their sites, Å": 0.21, "shortest and typical distance from an atom of the first element to the nearest of the second, Å": {"Ar–Ar": [2.65, 2.81], "Ar–Ti": [2.31, 2.53], "Ar–Si": [2.68, 2.82], "Ti–Ti": [2.84, 3.14], "Ti–Si": [2.42, 2.53], "Si–Si": [2.32, 2.49]}}, "the first cell": {"vectors, Å": [[-4.869, -12.443, 4.335], [4.822, 4.154, 12.972], [-12.16, 8.301, 4.366]], "atoms, Å": [["Si", -15.88, -3.58, 10.84], ["Si", -14.71, -2.8, 13.1], ["Si", -2.44, -5.44, 8.65], ["Si", -3.64, -3.57, 6.48], ["Si", -2.47, -2.78, 8.63], ["Si", -2.42, 2.89, 8.68], ["Si", -1.31, 0.84, 6.3], ["Si", -1.22, 3.48, 6.59], ["Si", -4.85, -5.42, 12.98], ["Si", -3.69, -7.48, 10.81], ["Si", -3.62, -4.86, 10.83], ["Si", -2.43, -6.91, 12.97], ["Si", -2.42, -1.32, 12.96], ["Si", -1.24, -3.38, 10.8], ["Si", -1.22, -0.75, 10.85], ["Si", -0.06, -2.75, 12.99], ["Si", -0.02, 2.81, 12.99], ["Si", 1.42, 0.65, 11.09], ["Si", 1.14, 3.46, 10.87], ["Si", 2.46, 1.45, 13.08], ["Si", -2.49, -5.49, 17.28], ["Si", -1.3, -7.53, 15.17], ["Si", -1.3, -4.86, 15.12], ["Si", -4.88, -11.04, 4.33], ["Si", -4.81, -5.49, 4.3], ["Si", 1.13, -3.4, 15.1], ["Si", 1.18, -0.69, 15.14], ["Si", -2.5, -6.98, 4.33], ["Si", -2.15, -1.52, 4.04], ["Si", -1.22, -3.45, 2.19], ["Si", -1.21, -0.64, 2.05], ["Si", -12.14, 5.46, 8.72], ["Si", -5.17, -9.81, 8.87], ["Si", -6.11, 0.75, 6.41], ["Si", -4.76, 1.3, 8.62], ["Si", -9.47, -5.49, 12.71], ["Si", -3.52, 4.96, 6.5], ["Si", -8.25, -4.88, 10.7], ["Si", -2.33, 5.52, 8.67], ["Si", -5.97, -3.39, 10.91], ["Si", -5.93, -0.74, 10.63], ["Si", -4.81, -2.77, 13.05], ["Si", -4.79, 2.88, 12.98], ["Si", -3.58, 0.72, 10.83], ["Si", -3.48, 3.35, 10.85], ["Si", -2.41, 1.37, 13.0], ["Si", -2.46, 6.97, 12.96], ["Si", -1.19, 4.9, 10.84], ["Si", -6.1, -4.88, 15.13], ["Si", -0.02, 5.51, 12.96], ["Si", -3.71, -3.38, 15.19], ["Si", -3.54, -0.61, 14.99], ["Si", -2.45, -2.82, 17.31], ["Si", -7.21, -1.25, 4.25], ["Si", -1.22, 0.77, 15.14], ["Si", -1.24, 3.46, 15.09], ["Si", -4.85, -2.84, 4.3], ["Si", -4.84, 2.84, 4.2], ["Si", -3.67, 0.7, 2.11], ["Si", -8.51, -9.05, 6.47], ["Si", -2.55, 1.37, 4.25], ["Si", -7.15, -5.56, 8.61], ["Si", -6.09, -7.59, 6.47], ["Si", -5.91, -5.04, 6.45], ["Si", -4.83, -6.98, 8.65], ["Si", -4.77, -1.34, 8.71], ["Si", -8.8, 4.85, 6.29], ["Si", -8.61, 7.5, 6.62], ["Si", -11.99, -1.49, 12.84], ["Si", -9.82, -2.86, 13.14], ["Si", -9.8, 2.81, 13.06], ["Si", -8.61, 3.56, 10.99], ["Si", -7.05, 1.72, 13.19], ["Si", -7.47, 6.92, 13.2], ["Si", -5.69, 4.48, 11.12], ["Si", -4.83, 5.62, 13.08], ["Si", -9.89, -1.36, 17.47], ["Si", -8.55, -3.38, 15.17], ["Si", -8.75, -0.63, 15.5], ["Si", -7.41, -2.85, 17.33], ["Si", -7.42, 2.88, 17.32], ["Si", -6.13, 0.7, 15.13], ["Si", -6.08, 3.4, 15.18], ["Si", -9.78, 2.87, 4.36], ["Si", -3.66, 4.89, 15.16], ["Si", -3.7, 7.58, 15.14], ["Si", -7.28, 1.47, 4.32], ["Si", -12.38, -5.68, 8.76], ["Si", -10.93, -7.61, 6.5], ["Si", -11.36, -4.65, 6.86], ["Si", -9.74, -6.98, 8.68], ["Si", -9.15, -1.74, 8.19], ["Si", -7.97, -3.72, 6.75], ["Si", -8.45, -0.46, 6.33], ["Si", -6.96, -2.8, 8.73], ["Si", -7.87, 2.35, 9.05], ["Si", -13.3, 0.83, 10.86], ["Si", -1.25, -4.87, 6.49], ["Si", -12.17, 1.32, 13.0], ["Si", -0.06, -1.58, 8.68], ["Si", -11.01, 4.93, 10.89], ["Si", 1.08, -0.73, 6.52], ["Si", -9.81, 5.49, 13.09], ["Si", 2.32, 2.9, 8.87], ["Si", -8.7, 8.93, 10.9], ["Si", -7.37, 9.57, 13.01], ["Si", -0.1, -5.41, 12.97], ["Si", -11.01, 0.9, 15.31], ["Si", -11.01, 3.5, 15.19], ["Si", -9.81, 1.47, 17.35], ["Si", -9.79, 6.97, 17.38], ["Si", -8.57, 4.88, 15.2], ["Si", -8.55, 7.56, 15.25], ["Si", -7.39, 5.56, 17.34], ["Si", -7.35, 11.12, 17.35], ["Si", -6.17, 9.0, 15.16], ["Si", -11.07, -0.69, 19.55], ["Si", -9.85, 5.56, 4.28], ["Si", -14.69, -1.27, 8.48], ["Si", -8.79, 0.69, 19.41], ["Si", -13.47, -0.68, 6.46], ["Si", -12.57, -2.6, 8.41], ["Si", -12.24, 2.86, 8.68], ["Si", -11.02, 0.68, 6.45], ["Si", -11.02, 3.4, 6.53], ["Si", -10.0, 1.39, 8.5], ["Si", -9.86, 7.02, 8.76], ["Ar", -3.54, -9.11, 6.68], ["Ar", -3.65, -0.78, 6.22], ["Ar", -0.04, 1.2, 8.78], ["Ar", -6.14, 3.58, 6.89], ["Ar", -7.38, -1.2, 13.05], ["Ar", -5.02, -1.25, 17.47], ["Ar", -7.28, 5.35, 8.81], ["Ar", -10.89, -3.7, 10.52], ["Ar", -10.82, -1.05, 10.33], ["Ar", -8.81, 0.42, 11.24], ["Ar", -6.23, 7.3, 10.64], ["Ar", -4.8, 1.39, 17.62], ["Ar", -13.35, -0.76, 15.18], ["Ti", -1.24, -6.12, 10.79], ["Ti", -2.44, -8.26, 8.69], ["Ti", -1.21, 2.05, 10.85], ["Ti", -2.39, 0.02, 8.71], ["Ti", -3.69, -6.21, 15.14], ["Ti", 0.02, 4.28, 8.69], ["Ti", -1.26, -2.04, 15.16], ["Ti", -2.48, -4.07, 12.99], ["Ti", -3.67, -2.07, 2.16], ["Ti", -0.03, 0.03, 13.01], ["Ti", -6.15, -10.4, 6.47], ["Ti", 2.37, 4.18, 12.96], ["Ti", -3.61, -6.19, 6.5], ["Ti", -4.91, -8.28, 4.27], ["Ti", -1.25, -2.04, 6.48], ["Ti", -2.45, -4.12, 4.33], ["Ti", 1.08, 2.06, 6.55], ["Ti", -0.06, 0.0, 4.26], ["Ti", -3.64, 6.19, 10.8], ["Ti", -4.63, 4.19, 8.78], ["Ti", -6.15, -2.03, 15.17], ["Ti", -7.29, -4.16, 12.99], ["Ti", -3.66, 2.1, 15.12], ["Ti", -4.87, 0.1, 12.92], ["Ti", -1.25, 6.23, 15.09], ["Ti", -2.44, 4.2, 13.0], ["Ti", -8.41, -6.29, 6.55], ["Ti", -4.92, -4.21, 17.31], ["Ti", -6.04, -2.04, 6.43], ["Ti", -7.17, -4.13, 4.32], ["Ti", -3.64, 2.23, 6.46], ["Ti", -4.91, 0.03, 4.25], ["Ti", -6.01, -6.21, 10.82], ["Ti", -7.29, -8.3, 8.64], ["Ti", -3.63, -2.07, 10.86], ["Ti", -4.79, -4.17, 8.65], ["Ti", -11.02, -1.94, 15.27], ["Ti", -12.35, -3.98, 13.08], ["Ti", -8.59, 2.06, 15.19], ["Ti", -9.9, -0.04, 13.36], ["Ti", -6.13, 6.22, 15.22], ["Ti", -7.31, 4.26, 13.06], ["Ti", -8.58, -2.08, 19.49], ["Ti", -4.9, 8.34, 13.03], ["Ti", -11.08, -2.03, 6.51], ["Ti", -7.41, 0.03, 17.4], ["Ti", -8.57, 2.14, 6.49], ["Ti", -4.94, 4.3, 17.27], ["Ti", -10.9, -6.12, 10.71], ["Ti", -7.33, 4.16, 4.27], ["Ti", -8.32, -2.16, 10.66], ["Ti", -9.55, -4.22, 8.58], ["Ti", -5.99, 1.99, 10.82], ["Ti", -7.19, -0.05, 8.51], ["Ti", 1.17, -2.04, 10.85], ["Ti", -12.2, 4.12, 13.02], ["Ti", -8.55, 10.36, 15.23], ["Ti", -9.79, 8.29, 13.06], ["Ti", -11.09, 2.1, 19.43], ["Ti", -12.25, 0.04, 17.41], ["Ti", -13.41, 2.07, 6.55], ["Ti", -9.8, 4.21, 17.32], ["Ti", -10.97, 6.22, 6.53], ["Ti", -7.37, 8.33, 17.36], ["Ti", -13.62, -2.1, 10.83], ["Ti", -14.66, -4.1, 8.71], ["Ti", -11.02, 2.23, 10.84], ["Ti", -12.28, 0.04, 8.58], ["Ti", -8.71, 6.27, 10.99], ["Ti", -9.81, 4.14, 8.72]]}, "notes_on_the_results": {"doubts": ["In the relaxation up to 10 of a cell's atoms on sites moved by over 0.6 Å, so many of its defects may have changed their form, and the name says only how they began."]}, "run_times": ["relaxations with the learned potential PET-MAD, and not DFT, 4 runs (210 atoms): 32 to 70 s each on 4 vCPUs (AMD EPYC, Intel Xeon).", "PBEsol relaxation, in VASP, 7 runs (210 atoms): 601 to 7,673 s each on 32 vCPUs (AMD EPYC, Intel Xeon).", "r²SCAN single point with optical matrix elements, in VASP, 6 runs (210 atoms): 2,503 to 3,913 s each on 32 vCPUs (AMD EPYC, Intel Xeon).", "PBEsol single point with optical matrix elements, in VASP, 6 runs (210 atoms): 1,251 to 3,275 s each on 32 vCPUs (AMD EPYC).", "LDA single point with optical matrix elements, in VASP, 6 runs (210 atoms): 875 to 5,077 s each on 32 vCPUs (AMD EPYC, Intel Xeon)."]}